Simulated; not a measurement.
{"formula": "VCoPd6", "space_group": "P4/mmm", "property": "magnetic ground state among collinear orders", "method": {"name": "r²SCAN", "program": "dft", "known_error": "On metals of V to Ni other than oxides and halides in our tests, it told rightly whether a magnet has a net moment or is an antiferromagnet in 82 of 96, made strong magnets' net moments 14% too large on average, and gave moments to 13 of 22 that have no magnetic order. Its competing phases and elements may have used any of our builds. Put on one zero, their energies agreed within 0.13 meV per atom in nine of ten, but about one magnetic run in fifty ended in another state."}, "notes": ["The moments are spins alone, and a site's is that within a sphere whose radius is about 0.4 of its atom's shortest bond.", "r²SCAN puts the magnetic metals Cr, Fe and Co too low in energy beside many of their compounds, so one that has been made can seem unstable, most of all where that element is among its competing phases.", "Plain r²SCAN's moments in the antiferromagnetic metals that we tested were about right where the measured ones are large, but 1 to 2 μB too high where those are about 2 μB or less. Plain r²SCAN also gives moments, small or large, to many metals that have no magnetic order."], "caution": "Some of these results are doubtful; see the notes after them.", "values": {"magnetic_order": "antiferromagnetic", "kind_of_order_is_decided_in_this_method": true, "net_moment_μB_per_formula_unit": 0.0, "site_moments_μB": {"V": [1.51, -1.51], "Co": [2.31, -2.31]}, "list_of_orders": [{"order": "the ground state's order (spins opposed in all of the V–V pairs at 3.84 Å, all of the Co–Co pairs at 3.84 Å and none of the Co–V pairs at 3.90 Å)", "energy_meV_per_magnetic_atom": -30}, {"order": "spins opposed in all of the V–V pairs at 3.84 Å, all of the Co–Co pairs at 3.84 Å and half of the Co–V pairs at 3.90 Å", "energy_meV_per_magnetic_atom": -19.5}, {"order": "spins opposed in half of the V–V pairs at 3.84 Å, half of the Co–Co pairs at 3.84 Å and all of the Co–V pairs at 3.90 Å", "energy_meV_per_magnetic_atom": -12.8}, {"order": "parallel spins", "energy_meV_per_magnetic_atom": 0}, {"order": "Co opposed to V (spins opposed in none of the V–V pairs at 3.84 Å, none of the Co–Co pairs at 3.84 Å and all of the Co–V pairs at 3.90 Å)", "energy_meV_per_magnetic_atom": 7.3}]}, "structure": {"cell": {"a": 3.861, "c": 7.715}, "sites": [["V", "1a", 0, 0, 0], ["Co", "1b", 0, 0, 0.5], ["Pd", "1c", 0.5, 0.5, 0], ["Pd", "1d", 0.5, 0.5, 0.5], ["Pd", "4i", 0, 0.5, 0.2472]], "relaxed_in": "r²SCAN", "starting_structure": "a calculated one from the Alexandria database"}, "ground_state": {"method": "r²SCAN", "program": "dft", "energy_above_hull_meV_per_atom": 31}, "notes_on_the_results": {"notes": ["By their coarse meshes of k-points, the list's energies can be several meV off.", "Spins are opposed in all of the Co–Co pairs at 3.86 Å and in all of the V–V pairs at 3.86 Å. The spins form alternating (110) layers, 2.7 Å apart.", "This is the lowest state found from 11 collinear starts. The list's distances and energies, per V or Co atom, are from rougher runs with fewer k-points, on the structure relaxed from parallel spins. With the two compared states relaxed and with the full k-points, this state lies 35 meV per V or Co atom below parallel spins. The list leaves out further states, from −3.6 up."]}}